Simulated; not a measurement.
{"formula": "Sr2MnTiO6", "space_group": "Fm-3m", "property": "dielectric response", "method": {"name": "r²SCAN+U (U = 1.7 eV on Mn and 1.4 eV on Ti) finite displacements for the vibrations and the Born charges, by forces and Berry phases, and HSE06 perturbation theory for the electronic permittivity, at 0 K, in its magnetic order and averaged over that order's domains", "program": "dft", "known_error": "In our tests of this method on magnetic insulators in which HSE06 gave a value, most of them with a U, the electronic permittivity was typically 5% from the measured one (12 crystals, whose mean errors reached 10%), and the static one typically 7% (15, many measured at room temperature, whose mean errors reached 21%)."}, "notes": ["Perturbation theory here doesn't take r²SCAN with spin, so the electronic permittivity is HSE06's, on the same structure.", "The indices and the reflectance, at normal incidence, hold well below the gap and above the vibrations, and the polarisability is by Clausius and Mossotti's relation.", "Tensors have x along a and y in the plane of a and b, and a Born tensor is that of the atom at its site's listed position, with a row for each direction of the field.", "The listed frequencies are harmonic, at Γ and transverse, with each degenerate set given once. Stability away from Γ wasn't calculated.", "The remaining notes are on the crystal's structure and ground state.", "In our tests on oxides, the gap in r²SCAN with a U missed measured ones by 0.5 eV on average, and was about as often too wide as too narrow.", "r²SCAN+U can choose the wrong magnetic order, or give one to a crystal that really has none."], "caution": "The crystal's structure or ground state is in some doubt; see the notes after the results.", "values": {"static_permittivity": 56.9, "electronic_permittivity": 5.79, "ionic_permittivity": 51.1, "refractive_index": 2.41, "principal_refractive_indices": [2.406, 2.406, 2.406], "birefringence": 0.0, "reflectance_below_the_gap": 0.17, "electronic_polarisability_Å3_per_formula_unit": 16.8, "static_permittivity_tensor": [[56.9, 0, 0], [0, 56.9, 0], [0, 0, 56.9]], "electronic_permittivity_tensor": [[5.79, 0, 0], [0, 5.79, 0], [0, 0, 5.79]], "born_charges_e": [{"site": "Sr", "mean": 2.53}, {"site": "Mn", "mean": 5.66}, {"site": "Ti", "mean": 7.65}, {"site": "O", "mean": -3.06, "tensor": [[-5.67, 0, 0], [0, -1.75, 0], [0, 0, -1.75]]}], "infrared_active_frequencies_cm-1": [164, 236, 430, 536], "permittivity_that_each_adds": [15.0, 34.0, 0.07, 2.07], "other_optical_frequencies_cm-1": [69, 150, 296, 441, 542, 817], "highest_polar_longitudinal_frequency_cm-1": 791}, "measured": ["Measured on Sr2TiMnO6 (double perovskite, I4/m): static permittivity 98 (ceramic, intrinsic, approximate, grain boundary and electrode contributions excluded)."], "structure": {"cell": {"a": 7.702}, "sites": [["Sr", "8c", 0.25, 0.25, 0.25], ["Mn", "4a", 0, 0, 0], ["Ti", "4b", 0.5, 0.5, 0.5], ["O", "24e", 0.2465, 0, 0]], "relaxed_in": "r²SCAN+U (U = 1.7 eV on Mn and 1.4 eV on Ti)", "starting_structure": "a calculated one from the Materials Project"}, "ground_state": {"method": "r²SCAN+U", "program": "dft", "energy_above_hull_meV_per_atom": 0, "magnetic_order": "antiferromagnetic"}, "notes_on_the_results": {"notes": ["Of the 51.1 that the ions add to the mean permittivity, 34.0 comes from the vibration at 236 cm⁻¹ (kinetic energy 51% Ti, 33% O and 14% Mn) and 15.0 from that at 164 cm⁻¹ (51% Sr and 37% O). The polar vibrations' mean frequency, weighted by what each adds and taken over inverse squares, is 209 cm⁻¹.", "The lowest optical vibration's kinetic energy is 100% O, and the highest one's 100% O.", "The structure's symmetry forbids piezoelectricity.", "For comparison, the crystal was relaxed again and calculated wholly in PBEsol, with a U of 3.9 eV on Mn. Its volume there is 1.3% smaller. Its gap on the k-mesh is then 1.25 eV. That gives a mean electronic permittivity of 7.19 and a static one of 51.5, with the lowest vibration at 34 cm⁻¹. That relaxation, and any run in PBEsol with phonons or Berry phases, count in this record's times, but not in its values.", "The remaining notes are on the crystal's structure and ground state.", "In rougher runs, whose k-points may differ, another magnetic order lies only 1.3 meV per Mn above the one that is given, and has a gap in r²SCAN+U that is about 0.5 eV wider."]}, "run_times": {"this_property": ["r²SCAN+U finite-difference Γ-point phonons with their ground state (20 atoms, 64 k-points, spin-polarised): 87 s on 16 vCPUs (Intel Xeon).", "r²SCAN+U single point with Berry-phase polarisation, 5 runs (20 atoms, 144 k-points, spin-polarised): 18 to 70 s each on 4 vCPUs, summing to 3.3 min.", "r²SCAN+U single point with Berry-phase polarisation, 8 runs (20 atoms, 144 k-points, spin-polarised): 10 to 33 s each on 16 vCPUs, summing to 2.8 min.", "HSE06 single point (20 atoms, 36 k-points, spin-polarised): 26 s on 16 vCPUs (AMD EPYC).", "HSE06 DFPT permittivity and Born charges with their ground state (20 atoms, 36 k-points, further k-points of its own for the field's response, spin-polarised): 6.0 min on 32 vCPUs (AMD EPYC).", "PBEsol+U single point, 2 runs (20 atoms, spin-polarised): 10 s (36 k-points) and 18 s (245 k-points) on 4 vCPUs (AMD EPYC).", "PBEsol+U relaxation (20 atoms, 36 k-points, spin-polarised, 5 steps): 19 s on 4 vCPUs (AMD EPYC).", "PBEsol+U single point with band energies (20 atoms, 245 k-points, bands at 39 k-points, spin-polarised): 12 s on 16 vCPUs (AMD EPYC).", "PBEsol+U single point with band energies (20 atoms, 245 k-points, bands at 6 k-points, spin-polarised): 23 s on 4 vCPUs (AMD EPYC).", "PBEsol+U DFPT Γ-point phonons, permittivity and Born charges with their ground state (20 atoms, 96 k-points, 245-point k-mesh for the density and further k-points of its own for the field's response, spin-polarised): 2.8 min on 16 vCPUs (AMD EPYC).", "Together these used 5.6 vCPU-hours."]}}